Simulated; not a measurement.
{"series": "Wet etching of SiF₃–CH₂Si(OH)₃, with 3 further water molecules", "what_changes": "the etchant", "about": "These values are gathered from the members' own records, and the series may have further members that aren't given here. A pair of members is compared in the methods that have both. The methods disagree on it if two put it in opposite orders, each by more than any stated margin, and it's otherwise too close to tell if one is within that margin. Signs are counted likewise. A percentage is null where the mean size is within the margin. Agreement between methods doesn't show that they're right.", "quantities": [{"quantity": "the free-energy barrier at 25 °C, in kJ/mol, as the largest rise from the separate reactants, their complex or an intermediate", "methods_and_checks": ["Each cluster is a free molecule, whose name gives the bond that breaks after a dash, or as atoms 1 and 2 of its SMILES, and one step's rate isn't a film's etch rate. The functionals' values are def2-TZVPD single points by PySCF 2.15.1, in SMD water unless another continuum is named, on B3LYP-D4's structures, which a learned potential proposed, and with B3LYP-D4's vibrations. Any CCSD(T) is Psi4 1.11's DLPNO, with MP2's correction to the basis limit and ωB97M-V's solvation. The separate reactants are the cluster alone, and the etchant with its waters, each at 1 mol/L but for water, which is pure. Every method's barrier is along the path whose top is the lowest found by ωB97M-V, though it may start from a minimum beside that path, and every method's highest free energy is on that same path, which needn't be the lowest by the other methods. These calculations missed their check against measurements. ωB97M-V's barriers are 13 kJ/mol (17%) off on average for molecules in water, and order 49 of 53 clearly different pairs rightly, but its differences are about as far off as the measured ones are large. Against films' etch rates it's 27 kJ/mol (30%) off for Si, Ge and their compounds, and 44 (54%) too low for metals' oxides. It orders only 24 of 35 clear pairs of films rightly, and wrongly makes nitride faster than silica in dilute HF, and Ge slower than Si in H₂O₂.", {"for": ["OH⁻", "H₃O⁺ (hydrolysis)"], "about": "Water's own path also runs in such a bath, so a barrier above water's doesn't mean that this etchant slows the step."}, {"for": ["H₃O⁺ (hydrolysis)"], "about": "H₃O⁺ has to stay beside the bond, and one of its own few waters attacks, so its barrier is probably higher than in a bath. "}], "members": [{"member": "water", "note": "Associative.", "ωB97M-V": 154.6, "PBE0-D3(BJ)": 152.4, "r²SCAN-D4": 134.3, "LC-ωPBE-D3(BJ)": 154.4, "ωB97M-V in C-PCM": 164.4}, {"member": "OH⁻", "note": "Associative.", "ωB97M-V": 140.9, "PBE0-D3(BJ)": 137.3, "r²SCAN-D4": 127.4, "LC-ωPBE-D3(BJ)": 139.2, "ωB97M-V in C-PCM": 145.1}, {"member": "H₃O⁺ (hydrolysis)", "note": "Associative.", "PBE0-D3(BJ)": 177.4, "r²SCAN-D4": 163.6, "LC-ωPBE-D3(BJ)": 183.7, "ωB97M-V in C-PCM": 198.1}, {"member": "HF", "note": "Associative.", "ωB97M-V": 134.4, "PBE0-D3(BJ)": 131.5, "r²SCAN-D4": 118.0, "LC-ωPBE-D3(BJ)": 135.3, "ωB97M-V in C-PCM": 143.3}, {"member": "F⁻", "note": "Associative. Its record lists a doubt.", "ωB97M-V": 121.5, "PBE0-D3(BJ)": 117.9, "r²SCAN-D4": 108.6, "LC-ωPBE-D3(BJ)": 118.9, "ωB97M-V in C-PCM": 125.0}, {"member": "HF₂⁻", "note": "Associative.", "ωB97M-V": 104.4, "PBE0-D3(BJ)": 107.6, "r²SCAN-D4": 92.9, "LC-ωPBE-D3(BJ)": 115.5, "ωB97M-V in C-PCM": 109.5}]}, {"quantity": "the path's highest free energy above the separate reactants at 25 °C, in kJ/mol", "methods_and_checks": ["Each cluster is a free molecule, whose name gives the bond that breaks after a dash, or as atoms 1 and 2 of its SMILES, and one step's rate isn't a film's etch rate. The functionals' values are def2-TZVPD single points by PySCF 2.15.1, in SMD water unless another continuum is named, on B3LYP-D4's structures, which a learned potential proposed, and with B3LYP-D4's vibrations. Any CCSD(T) is Psi4 1.11's DLPNO, with MP2's correction to the basis limit and ωB97M-V's solvation. The separate reactants are the cluster alone, and the etchant with its waters, each at 1 mol/L but for water, which is pure. Every method's barrier is along the path whose top is the lowest found by ωB97M-V, though it may start from a minimum beside that path, and every method's highest free energy is on that same path, which needn't be the lowest by the other methods. These calculations missed their check against measurements. ωB97M-V's barriers are 13 kJ/mol (17%) off on average for molecules in water, and order 49 of 53 clearly different pairs rightly, but its differences are about as far off as the measured ones are large. Against films' etch rates it's 27 kJ/mol (30%) off for Si, Ge and their compounds, and 44 (54%) too low for metals' oxides. It orders only 24 of 35 clear pairs of films rightly, and wrongly makes nitride faster than silica in dilute HF, and Ge slower than Si in H₂O₂.", {"for": ["OH⁻", "H₃O⁺ (hydrolysis)"], "about": "Water's own path also runs in such a bath, so a barrier above water's doesn't mean that this etchant slows the step."}, {"for": ["H₃O⁺ (hydrolysis)"], "about": "H₃O⁺ has to stay beside the bond, and one of its own few waters attacks, so its barrier is probably higher than in a bath. "}], "members": [{"member": "water", "ωB97M-V": 154.6, "PBE0-D3(BJ)": 152.4, "r²SCAN-D4": 134.3, "LC-ωPBE-D3(BJ)": 154.4, "ωB97M-V in C-PCM": 164.4}, {"member": "OH⁻", "ωB97M-V": 74.6, "PBE0-D3(BJ)": 77.1, "r²SCAN-D4": 62.9, "LC-ωPBE-D3(BJ)": 77.9, "ωB97M-V in C-PCM": 71.0}, {"member": "H₃O⁺ (hydrolysis)", "PBE0-D3(BJ)": 177.4, "r²SCAN-D4": 163.6, "LC-ωPBE-D3(BJ)": 183.7, "ωB97M-V in C-PCM": 198.1}, {"member": "HF", "ωB97M-V": 134.4, "PBE0-D3(BJ)": 131.5, "r²SCAN-D4": 118.0, "LC-ωPBE-D3(BJ)": 135.3, "ωB97M-V in C-PCM": 143.3}, {"member": "F⁻", "ωB97M-V": 99.8, "PBE0-D3(BJ)": 100.3, "r²SCAN-D4": 83.1, "LC-ωPBE-D3(BJ)": 105.8, "ωB97M-V in C-PCM": 97.3}, {"member": "HF₂⁻", "ωB97M-V": 102.7, "PBE0-D3(BJ)": 105.4, "r²SCAN-D4": 82.4, "LC-ωPBE-D3(BJ)": 115.5, "ωB97M-V in C-PCM": 104.8}]}, {"quantity": "the free energy of the whole reaction with the neutral reagent, between separate molecules with no explicit water at 25 °C, in kJ/mol", "methods_and_checks": ["Each cluster is a free molecule, whose name gives the bond that breaks after a dash, or as atoms 1 and 2 of its SMILES, and one step's rate isn't a film's etch rate. The functionals' values are def2-TZVPD single points by PySCF 2.15.1, in SMD water unless another continuum is named, on B3LYP-D4's structures, which a learned potential proposed, and with B3LYP-D4's vibrations. Any CCSD(T) is Psi4 1.11's DLPNO, with MP2's correction to the basis limit and ωB97M-V's solvation. The separate reactants are the cluster alone, and the etchant with its waters, each at 1 mol/L but for water, which is pure.", "Against eight measured equilibria, ωB97M-V's net reactions are 28 kJ/mol (109%) too favourable for the four in which HF replaces a borate's OH, and 6 (47%) off on average for the rest.", {"for": ["HF"], "about": "Against the NBS tables (Wagman et al., J. Phys. Chem. Ref. Data 11, Suppl. 2, 1982), ωB97M-V in SMD hydrates a lone HF 14 kJ/mol (43%) too weakly, and a water 4 kJ/mol (16%) too strongly, which by itself makes the side with HF too high."}], "members": [{"member": "water", "ωB97M-V": -83.7, "PBE0-D3(BJ)": -78.6, "r²SCAN-D4": -87.8, "LC-ωPBE-D3(BJ)": -77.4, "CCSD(T)": -87.0, "ωB97M-V in C-PCM": -90.2}, {"member": "HF", "ωB97M-V": -95.5, "PBE0-D3(BJ)": -89.4, "r²SCAN-D4": -102.6, "LC-ωPBE-D3(BJ)": -86.9, "CCSD(T)": -101.4, "ωB97M-V in C-PCM": -99.5}], "agreement": {"margin": 4.0, "all methods": {"on_each_member's_sign": {"agree": 2, "disagree": 0}, "on_each_pair's_order": {"agree": 1, "disagree": 0}}, "PBE0-D3(BJ) against ωB97M-V": {"on_each_member's_sign": {"agree": 2, "disagree": 0}, "on_each_pair's_order": {"agree": 1, "disagree": 0}, "mean_difference": 5.6, "mean_absolute_difference_as_percent_of_the_mean_size": 6.3, "mean_absolute_difference_in_changes_between_members_as_percent_of_their_mean_size": 8.5}, "r²SCAN-D4 against ωB97M-V": {"on_each_member's_sign": {"agree": 2, "disagree": 0}, "on_each_pair's_order": {"agree": 1, "disagree": 0}, "mean_difference": -5.6, "mean_absolute_difference_as_percent_of_the_mean_size": 6.2, "mean_absolute_difference_in_changes_between_members_as_percent_of_their_mean_size": 25.4}, "LC-ωPBE-D3(BJ) against ωB97M-V": {"on_each_member's_sign": {"agree": 2, "disagree": 0}, "on_each_pair's_order": {"agree": 1, "disagree": 0}, "mean_difference": 7.45, "mean_absolute_difference_as_percent_of_the_mean_size": 8.3, "mean_absolute_difference_in_changes_between_members_as_percent_of_their_mean_size": 19.5}, "CCSD(T) against ωB97M-V": {"on_each_member's_sign": {"agree": 2, "disagree": 0}, "on_each_pair's_order": {"agree": 1, "disagree": 0}, "mean_difference": -4.6, "mean_absolute_difference_as_percent_of_the_mean_size": 5.1, "mean_absolute_difference_in_changes_between_members_as_percent_of_their_mean_size": 22.0}, "ωB97M-V in C-PCM against ωB97M-V": {"on_each_member's_sign": {"agree": 2, "disagree": 0}, "on_each_pair's_order": {"agree": 1, "disagree": 0}, "mean_difference": -5.25, "mean_absolute_difference_as_percent_of_the_mean_size": 5.9, "mean_absolute_difference_in_changes_between_members_as_percent_of_their_mean_size": 21.2}}}]}